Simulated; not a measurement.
{"formula": "Li4IBr2Cl", "space_group": "Pmn2_1", "property": "effective masses", "method": {"name": "r²SCAN+rVV10 without spin–orbit coupling or phonons, as the bare bands' conductivity masses, averaged over each edge's carriers at 300 K", "program": "The DFT code and BoltzTraP2 26.3.1", "known_error": "We have no test on bands as narrow as its holes', whose masses depend strongly on the functional, and whose real carriers often hop as small polarons, while in our tests the electrons' masses of 12 semiconductors were 8% off HSE06's."}, "notes": ["A carrier's mass is the harmonic mean over directions.", "The distance to the next band is the least at one k-point, among the states within 0.1 eV of the edge.", "Spin–orbit coupling on its heavy atoms can change the masses markedly.", "Coordinates of k are in the reciprocal axes of the conventional cell.", "The remaining notes are on the crystal's structure and ground state.", "The gap of a halide in r²SCAN+rVV10 is typically 25 to 35% too narrow, by our tests.", "With spin–orbit coupling a gap in r²SCAN+rVV10 is usually too narrow, so it needn't be nearer the real one than the gap without."], "structure": {"cell": {"a": 8.284, "b": 7.237, "c": 6.678}, "sites": [["Li", "2a", 0, 0.1442, 0], ["Li", "2a", 0, 0.8005, 0.4355], ["Li", "4b", 0.2276, 0.6653, 0.9578], ["I", "2a", 0, 0.1535, 0.5836], ["Br", "4b", 0.2477, 0.338, 0.0819], ["Cl", "2a", 0, 0.8231, 0.0827]], "relaxed_in": "r²SCAN+rVV10", "starting_structure": "a calculated one from the Alexandria database"}, "values": {"electron_mass_mₑ": 0.42, "electron_masses_by_direction_mₑ": {"along c": 0.41, "along a": 0.42, "along b": 0.43}, "electron_density_of_states_mass_mₑ": 0.41, "effective_density_of_conduction_states_at_300_K_per_cm3": 6.6e+18, "conduction_bottom_at": "Γ", "distance_to_the_next_conduction_band_eV": 1.23, "hole_mass_mₑ": 5.1, "hole_masses_by_direction_mₑ": {"along b": 3.0, "along c": 7.5, "along a": 8.4}, "hole_density_of_states_mass_mₑ": 9.7, "effective_density_of_valence_states_at_300_K_per_cm3": 7.6e+20, "valence_top_at": "near k = (0.08, 0, 0.23)", "distance_to_the_next_valence_band_eV": 0.0}, "ground_state": {"method": "r²SCAN+rVV10", "program": "dft", "energy_above_hull_meV_per_atom": 18, "magnetic_order": "none"}, "notes_on_the_results": {"notes": ["The valence band comes within 0.02 eV of its top at Γ too."]}, "run_times": {"this_property": ["r²SCAN+rVV10 single point with band energies, 5 runs (16 atoms, 24 k-points): from 16 s (bands at 36 k-points) to 46 s (bands at 320 k-points) on 16 vCPUs (Intel Xeon), summing to 2.4 min.", "r²SCAN+rVV10 single point with band energies (16 atoms, 24 k-points, bands at 1 k-point): 17 s on 4 vCPUs (Intel Xeon).", "BoltzTraP2, band interpolation and Boltzmann transport (16 atoms, 7 bands, 338 irreducible k-points): 5 s on 4 vCPUs (AMD EPYC).", "Together these used 40 vCPU-minutes."]}}